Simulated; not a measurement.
{"formula": "Sr2Au5Sn2", "space_group": "C2/m", "property": "Mössbauer parameters", "of": {"nucleus": "119Sn"}, "method": {"name": "r²SCAN", "program": "dft", "known_error": "In our tests its isomer shifts missed 27 measured ones by 0.12 mm/s on average, and its splittings were typically a quarter off, and too large for tin(II)."}, "notes": ["The parameters are for atoms at rest. Velocities are for the γ ray of 23.87 keV. The splitting has the sign of eQVzz, for the excited level's tabulated quadrupole moment Q of −132 mb (Stone, IAEA, INDC(NDS)-0833, 2021).", "The isomer shift is against CaSnO₃ or SnO₂, from the density at the nucleus by a straight line that is fitted to the measured shifts of 27 sites. How well it ranks similar crystals hasn't been tested.", "Spin–orbit coupling is left out, which can move the gradients at and beside Au and Sn. In our tests it moved some heavy elements' by next to nothing, and Bi's in Bi₂Se₃ by over half."], "values": {"sites": {"Sn": {"isomer_shift_mm_per_s": 2.12, "quadrupole_splitting_mm_per_s": -1.02, "Vzz_1e21_V_per_m2": 12.1, "asymmetry": 0.33, "Vzz_axis": "towards a neighbouring Au"}}}, "structure": {"cell": {"a": 14.653, "b": 4.816, "c": 7.257, "beta": 116.78}, "sites": [["Sr", "4i", 0.3382, 0, 0.9272], ["Au", "2a", 0, 0, 0], ["Au", "4i", 0.091, 0, 0.7426], ["Au", "4i", 0.3332, 0, 0.3872], ["Sn", "4i", 0.1353, 0, 0.4089]], "relaxed_in": "r²SCAN", "starting_structure": "a calculated one from the Alexandria database"}, "ground_state": {"method": "r²SCAN", "program": "dft", "energy_above_hull_meV_per_atom": 111, "magnetic_order": "none"}, "notes_on_the_results": {"notes": ["By Löwdin's projections, Sn's valence shell holds 1.57 s and 2.91 p electrons, of which the p orbital along the axis of Vzz holds 0.88 electrons, and the two across it 1.01 each on average. These counts move charge from anions to cations, so they compare only between sites with like neighbours, and to about 0.03 electron. In our tests an imbalance of under 0.2 electron followed the gradient poorly. In a few test crystals an s electron was worth about +3.6 mm/s of shift, and a p electron −0.4."]}, "run_times": {"this_property": ["r²SCAN single point with electric field gradients, 2 runs (9 atoms): 40 s (972 k-points) and 63 s (1,920 k-points) on 16 vCPUs (Intel Xeon).", "r²SCAN single point (9 atoms, 420 k-points): 25 s on 16 vCPUs (Intel Xeon).", "Together these used 34 vCPU-minutes."]}}